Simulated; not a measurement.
{"formula": "Pr5GeSi2", "space_group": "I4/mcm", "property": "surface energy and work function", "of": {"face": "(1 1 0)", "terminations": ["half a plane of Pr, with Pr2Ge2 at 0.81 Å beneath it as cut", "half a plane of Pr, with Si at 0.71 Å beneath it as cut"]}, "method": {"name": "r²SCAN on a slab", "program": "our DFT code", "known_error": "In our r²SCAN tests on four faces of Fe and Ni, work functions were 0.25 to 1.0 eV too low, and Fe's mean surface energy matched measurement; other magnets' are untested."}, "notes": ["The slab was started in the crystal's magnetic order, and no other was tried at the face.", "The surface stress is rough: in our test on one face of a metal, it went from 0.8 to 1.9 N/m with the mesh and the thickness.", "The moments are sizes, for each element's outermost atoms, however deep those lie. Each is within a sphere whose radius is about 0.4 of its atom's shortest bond, so a change in that bond at the face changes the value by that alone.", "The cut leaves half of one plane on each side, and a face that ends in a whole plane can have very different values.", "The cut breaks 11.4 Pr–Si (3.11 to 3.19 Å), 10.1 Pr–Pr (3.37 to 3.97 Å) and 7.6 Pr–Ge (3.27 Å) bonds per nm², for the two new faces together.", "The slab's two sides differ, so its energy and stress are their means, and any pair of numbers is in the order of the terminations.", "The slab is bare and stoichiometric. A learned potential (PET-OMat) chose its cut and starting positions, from which r²SCAN relaxed it, with its middle held. A reconstruction may have been missed, and no other thickness was tried.", "The remaining notes are on the crystal's structure and ground state.", "Pr is calculated as trivalent, with its 4f electrons held in the core, so their moment and levels are left out. Its PAW file is pslibrary's, regenerated with an added f projector that was set by agreement with VASP.", "r²SCAN can give a metal moments that are too large, or that the real one lacks, and can choose the wrong order."], "values": {"mean_surface_energy_J_per_m2": 1.12, "work_function_eV": [2.94, 3.17], "mean_tensile_surface_stress_averaged_over_directions_N_per_m": 0.9, "outer_atoms_move_out_from_slab_middle_A": [{"Pr": -0.13}, {"Pr": -0.24}], "moment_within_spheres_of_topmost_atoms_μB": [{"Pr": 0.16}, {"Pr": 0.23}], "their_moment_within_spheres_in_the_crystal_μB": [{"Pr": 0.06}, {"Pr": 0.06}]}, "structure": {"cell": {"a": 7.911, "c": 14.094}, "sites": [["Pr", "4c", 0, 0, 0], ["Pr", "16l", 0.1772, 0.6772, 0.1453], ["Ge", "4a", 0, 0, 0.25], ["Si", "8h", 0.3867, 0.8867, 0]], "relaxed_in": "r²SCAN", "starting_structure": "a calculated one from the Materials Project", "slab": {"atoms": 64, "thickness_A": 11.2, "surface_cell": {"a": 11.19, "b": 14.09, "gamma": 90.0}}}, "ground_state": {"method": "r²SCAN", "program": "our DFT code", "energy_above_hull_meV_per_atom": 1, "magnetic_order_without_4f_moments": "ferromagnetic"}, "notes_on_the_results": {"notes": ["Another cut of this face gives 1.13 J/m², as the mean of its two sides.", "Another cut of this face gives 1.13 J/m²."]}, "run_times": {"this_property": ["The learned potential PET-OMat, first guess at the structure, which DFT may not use (16 atoms): 9 s on 4 vCPUs (AMD EPYC).", "The learned potential PET-OMat, screening and relaxations of candidate slabs, 3 runs (at most 96 atoms): from 60 s (1 face) to 5.3 min (14 faces) on 16 vCPUs, summing to 7.5 min.", "Our DFT code, r²SCAN relaxation in a fixed cell, 10 runs (spin-polarised, cell with vacuum): from 2.7 min (32 atoms, 25 k-points, 5 steps) to 17 min (64 atoms, 15 k-points, 5 steps) on 16 vCPUs (Intel Xeon), summing to 75 min.", "Our DFT code, r²SCAN single point, 12 runs (spin-polarised): from 1.9 min (16 atoms, 490 k-points) to 17 min (32 atoms, 280 k-points) on 16 vCPUs (Intel Xeon), summing to 88 min.", "Together these used 46 vCPU-hours.", "These runs were for 7 cuts of its faces together."]}}